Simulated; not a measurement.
{"formula": "Co2ClF3", "space_group": "C2/m", "property": "one free layer's structure and bands, and the energy to peel it off the crystal", "method": {"name": "r²SCAN+U+rVV10 (U = 2.3 eV on Co), with HSE06 for the gap that is marked so", "program": "dft", "known_error": "Layers with moments or a Hubbard U are all but untested against measurement, and in our tests of r²SCAN+rVV10 on others its exfoliation energies lay within the wide scatter of measurements for three crystals and 35% under the one measurement for a fourth, the gaps of 11 monolayers were on average a fifth narrower than tunnelling spectra give on a substrate (which itself narrows them), and the ionisation energies of three dichalcogenides were within 0.15 eV of the usual values on a substrate, so that with the narrow gaps their affinities came out 0.4 to 0.6 eV too large, while wide-gap BN's ionisation energy was 1.5 eV too small. Those tests were all without HSE06."}, "notes": ["X lies along the layer's a, and Y along its b.", "The layer's gap and levels depend on the Hubbard U, and on the program: in our tests on three such layers, two programs' gaps differed by 0.03 to 0.5 eV.", "The layer's values leave out spin–orbit coupling.", "The free layer keeps the order of spins that it has within the crystal, and no other was tried.", "The shortest contact between the crystal's layers is Cl–F.", "The layer was relaxed with about 14 Å of vacuum between its images, keeping its symmetry, and wasn't tested for distortions or unstable vibrations. Its cell is converged to about 0.3% by its stress, with any steps made between relaxations in fixed cells.", "The space group and the ground state are the bulk crystal's, as are the sizes of the errors in the later notes, though their warnings about the method hold for the layer too.", "The remaining notes are on the crystal's structure and ground state.", "In our tests on five chlorides and bromides, the gap in r²SCAN with a U was up to 1.5 eV too narrow. We have tested no fluoride, whose gap may be several eV too narrow.", "r²SCAN+U+rVV10 can choose the wrong magnetic order, or give one to a crystal that really has none."], "caution": "Some of these results are doubtful; see the notes after them.", "structure": {"free_layer": {"layer_group_in_its_standard_setting": "p2_1/m11", "cell": {"a": 3.262, "b": 10.952, "gamma": 90.0}, "columns": ["element", "x", "y", "height_Å", "moment_within_its_sphere_μB"], "atoms": [["Co", 0.75, 0.3768, -0.228, -2.61], ["Co", 0.25, 0.1222, -0.223, -2.63], ["Co", 0.75, 0.8778, 0.223, 2.63], ["Co", 0.25, 0.6232, 0.228, 2.61], ["Cl", 0.25, 0.2931, -1.745, -0.09], ["Cl", 0.75, 0.7069, 1.745, 0.09], ["F", 0.75, 0.0278, -0.976, -0.03], ["F", 0.75, 0.5568, -0.802, 0.03], ["F", 0.25, 0.7906, -0.65, 0.09], ["F", 0.75, 0.2094, 0.65, -0.09], ["F", 0.25, 0.4432, 0.802, -0.03], ["F", 0.25, 0.9722, 0.976, 0.03]], "relaxed_in": "r²SCAN+U+rVV10 (U = 2.3 eV on Co)"}, "bulk_crystal": {"cell": {"a": 11.458, "b": 3.267, "c": 11.004, "beta": 115.79}, "sites": [["Co", "4i", 0.2327, 0, 0.3693], ["Co", "4i", 0.2655, 0, 0.8837], ["Cl", "4i", 0.4129, 0, 0.781], ["F", "4i", 0.1588, 0, 0.9907], ["F", "4i", 0.1697, 0, 0.518], ["F", "4i", 0.3189, 0, 0.2421]], "relaxed_in": "r²SCAN+U+rVV10 (U = 2.3 eV on Co)", "starting_structure": "a calculated one from the Alexandria database"}}, "values": {"exfoliation_energy_meV_per_Å2": 10.9, "exfoliation_energy_meV_per_atom": 33, "exfoliation_energy_from_a_better_stacking_meV_per_Å2": 12.2, "layer_band_gap_eV": 3.59, "layer_gap_is_direct": null, "layer_least_direct_gap_eV": 3.62, "layer_least_direct_gap_at": "Γ", "layer_band_gap_hse06_eV": 4.77, "layer_ionisation_energy_eV": 7.49, "layer_electron_affinity_eV": 3.9, "layer_magnetic_order": "antiferromagnetic", "layer_thickness_between_outermost_nuclei_Å": 3.49, "layer_strain_when_freed_percent": {"least": -0.5, "greatest": -0.2}, "layer_spacing_in_the_crystal_Å": 5.16, "shortest_contact_between_layers_Å": 3.19}, "ground_state": {"method": "r²SCAN+U+rVV10", "program": "dft", "energy_above_hull_meV_per_atom": 90, "magnetic_order": "antiferromagnetic"}, "notes_on_the_results": {"notes": ["By an estimate from runs of rigid layers, the crystal would gain 1.3 meV/Å² by sliding its layers to another stacking.", "The layer's gap comes out indirect, with its valence top at Y and its conduction bottom at X, but by under 0.1 eV, too little for the method to settle.", "In HSE06, by the DFT code, at the same positions and without spin–orbit coupling, the layer's gap is 4.77 eV. The crystal's gap in HSE06 is 4.74 eV.", "Its electrons with a Hubbard U keep the orbitals that they fill in the crystal."]}, "run_times": {"this_property": ["r²SCAN+U+rVV10 single point, 5 runs (12 atoms, 84 k-points, spin-polarised): 13 to 23 s each on 16 vCPUs (Intel Xeon), summing to 85 s.", "r²SCAN+U+rVV10 single point, 5 runs (12 atoms, spin-polarised): from 17 s (14 k-points, cell with vacuum) to 95 s (21 k-points, cell with vacuum) on 4 vCPUs, summing to 4.4 min.", "r²SCAN+U+rVV10 relaxation in a fixed cell, 4 runs (12 atoms, 14 k-points, spin-polarised, cell with vacuum): from 17 s (5 steps) to 36 s (4 steps) on 16 vCPUs, summing to 99 s.", "r²SCAN+U+rVV10 single point with band energies, 2 runs (12 atoms, 21 k-points, spin-polarised, cell with vacuum): 60 s (bands at 63 k-points) and 1.9 min (bands at 48 k-points) on 16 vCPUs (Intel Xeon).", "HSE06 single point with band energies, 2 runs (12 atoms, bands at 4 k-points, spin-polarised): 48 s (10 k-points, cell with vacuum) and 65 s (36 k-points) on 16 vCPUs.", "Together these used 2.4 vCPU-hours."]}}